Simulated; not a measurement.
{"formula": "MgVPd4", "space_group": "P4/mmm", "property": "magnetic moments under pressure", "method": {"name": "r²SCAN, from cells of slightly less and more volume with the shape and atoms relaxed, at 0 K", "program": "dft", "known_error": "In our tests of r²SCAN on three strongly magnetic metals, the net moment's fall with pressure was within 12% of the measured one in two of them, but three times too small in YFe₂, and in 29 crystals whose d ln m/d ln V was 1 or more, another meta-GGA found no magnetic order in half, and typically differed by a factor of two in the rest."}, "notes": ["The remaining notes are on the crystal's structure and ground state.", "r²SCAN can give a metal moments that are too large, or that the real one lacks, and can choose the wrong order."], "caution": "The crystal's structure or ground state is in some doubt; see the notes after the results.", "values": {"log_moment_slope_with_log_volume": 1.55, "hydrostatic_bulk_modulus_GPa": 146}, "structure": {"cell": {"a": 2.816, "c": 11.304}, "sites": [["Mg", "1a", 0, 0, 0], ["V", "1d", 0.5, 0.5, 0.5], ["Pd", "2g", 0, 0, 0.341], ["Pd", "2h", 0.5, 0.5, 0.1627]], "relaxed_in": "r²SCAN", "starting_structure": "a calculated one from the Alexandria database"}, "ground_state": {"method": "r²SCAN", "program": "dft", "energy_above_hull_meV_per_atom": 70, "magnetic_order": "antiferromagnetic"}, "notes_on_the_results": {"notes": ["With 2% less and more volume (steps of 0.02 in ln V), and the shape and atoms relaxed, in the same magnetic order, the pressure changes by +3.07 and −2.77 GPa, which is a bulk modulus of 146 GPa. Each 1% of volume changes a by 0.34% and c by 0.32%.", "The integral of the spin density's size, which is 0.36 μB per atom, changes by −3.19% when squeezed and by +3.01% when stretched, so d ln m/d ln V is 1.55.", "The remaining notes are on the crystal's structure and ground state.", "In its magnetic order, a distortion strains the crystal by up to 0.4%, which is averaged out in the structure that is given."]}, "run_times": {"this_property": ["r²SCAN relaxation in a fixed cell, 8 runs (12 atoms, 546 k-points, spin-polarised): from 15 s (1 step) to 1.9 min (3 steps) on 16 vCPUs, summing to 8.3 min."]}}